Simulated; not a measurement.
{"formula": "Mg14ZnNiO16", "space_group": "P4/mmm", "property": "electric field gradients and quadrupole couplings", "method": {"name": "r²SCAN+U (U = 2.4 eV on Ni)", "program": "our DFT code", "known_error": "In our tests on 74 crystals, none a known magnet or with a U, 83 quadrupole couplings lay typically 10% from the measured ones, but small ones can be far off, and in four salts with nearly degenerate d orbitals Fe's Mössbauer splittings were mostly 1.6 to 3 times too large."}, "notes": ["The gradients are for atoms at rest. Vzz is the tensor's principal value of largest size. A coupling is the size of eQVzz/h, for the isotope's tabulated quadrupole moment Q (Stone, IAEA, INDC(NDS)-0833, 2021). A site's number counts its element's sites in the structure's order.", "The gradient at Ni is less sure than the known error says. In our repeats of gradients over 0.3 × 10²¹ V/m² that passed our other checks, our DFT code's and VASP's sizes differed by over a quarter at 17 of 48 sites of Ni and 12 of 44 of Ir, against 4% of all others.", "The gradients are those of the magnetic state, whose order, uneven filling of the orbitals or slight distortion can give a site a gradient or an asymmetry that the structure's symmetry forbids. Where it makes a site's atoms differ, the largest is given. An NQR line leaves out the hyperfine field of that order, which would split it.", "The remaining notes are on the crystal's structure and ground state.", "In our tests on oxides of divalent Mn or Ni, the gap in r²SCAN with a U was mostly too narrow, by up to 1.8 eV.", "r²SCAN+U can choose the wrong magnetic order, or give one to a crystal that really has none."], "caution": "Some of these results are doubtful; see the notes after them.", "structure": {"cell": {"a": 8.413, "c": 4.208}, "sites": [["Mg", "2e", 0, 0.5, 0.5], ["Mg", "4k", 0.2505, 0.2505, 0.5], ["Mg", "4l", 0.2501, 0, 0], ["Mg", "4n", 0.251, 0.5, 0], ["Zn", "1b", 0, 0, 0.5], ["Ni", "1d", 0.5, 0.5, 0.5], ["O", "1a", 0, 0, 0], ["O", "1c", 0.5, 0.5, 0], ["O", "2f", 0, 0.5, 0], ["O", "4j", 0.25, 0.25, 0], ["O", "4m", 0.2532, 0, 0.5], ["O", "4o", 0.2492, 0.5, 0.5]], "relaxed_in": "r²SCAN+U (U = 2.4 eV on Ni)", "starting_structure": "a calculated one from the Materials Project"}, "values": {"sites": {"Mg1": {"Vzz_1e21_V_per_m2": -0.25, "asymmetry": 0.92, "isotope": "25Mg", "quadrupole_coupling_size_MHz": 1.22, "highest_NQR_line_MHz": 0.327}, "Mg2": {"Vzz_1e21_V_per_m2": 0.097, "asymmetry": 0.19, "isotope": "25Mg", "quadrupole_coupling_size_MHz": 0.467, "highest_NQR_line_MHz": 0.139}, "Mg3": {"Vzz_1e21_V_per_m2": -0.055, "asymmetry": 0.21, "isotope": "25Mg", "quadrupole_coupling_size_MHz": 0.266, "highest_NQR_line_MHz": 0.079}, "Mg4": {"Vzz_1e21_V_per_m2": -0.052, "asymmetry": 0.33, "isotope": "25Mg", "quadrupole_coupling_size_MHz": 0.249, "highest_NQR_line_MHz": 0.073}, "Zn": {"Vzz_1e21_V_per_m2": -0.35, "asymmetry": 0.0, "Vzz_axis": "along c (towards a neighbouring O)", "isotope": "67Zn", "quadrupole_coupling_size_MHz": 1.03, "highest_NQR_line_MHz": 0.309}, "Ni": {"Vzz_1e21_V_per_m2": 0.29, "asymmetry": 0.0, "isotope": "61Ni", "quadrupole_coupling_size_MHz": 1.14, "highest_NQR_line_MHz": 0.571}, "O1": {"Vzz_1e21_V_per_m2": 3.76, "asymmetry": 0.0, "isotope": "17O", "quadrupole_coupling_size_MHz": 2.33, "highest_NQR_line_MHz": 0.698}, "O2": {"Vzz_1e21_V_per_m2": 5.07, "asymmetry": 0.0, "isotope": "17O", "quadrupole_coupling_size_MHz": 3.14, "highest_NQR_line_MHz": 0.941}, "O3": {"Vzz_1e21_V_per_m2": 0.092, "asymmetry": 0.8, "isotope": "17O", "quadrupole_coupling_size_MHz": 0.057, "highest_NQR_line_MHz": 0.016}, "O4": {"Vzz_1e21_V_per_m2": -0.103, "asymmetry": 0.88, "isotope": "17O", "quadrupole_coupling_size_MHz": 0.064, "highest_NQR_line_MHz": 0.017}, "O5": {"Vzz_1e21_V_per_m2": 1.74, "asymmetry": 0.04, "isotope": "17O", "quadrupole_coupling_size_MHz": 1.08, "highest_NQR_line_MHz": 0.323}, "O6": {"Vzz_1e21_V_per_m2": 2.46, "asymmetry": 0.04, "isotope": "17O", "quadrupole_coupling_size_MHz": 1.53, "highest_NQR_line_MHz": 0.457}}}, "ground_state": {"method": "r²SCAN+U", "program": "our DFT code", "energy_above_hull_meV_per_atom": 7, "magnetic_order": "antiferromagnetic"}, "notes_on_the_results": {"notes": ["Where the asymmetry is near 1, Vzz's sign and axis say little."]}, "run_times": {"this_property": ["Our DFT code, r²SCAN+U single point with electric field gradients (64 atoms, 90 k-points, spin-polarised): 1.7 min on 16 vCPUs (AMD EPYC)."]}}